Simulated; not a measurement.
{"series": "Core levels of the products of the adsorption of the dimethylaminosilanes on bare monoclinic HfO₂(001)", "what_changes": "the number of amino groups", "about": "These values are gathered from the members' own records, and the series may have further members that aren't given here. A pair of members is compared in the methods that have both. The methods disagree on it if two put it in opposite orders, each by more than any stated margin, and it's otherwise too close to tell if one is within that margin. Signs are counted likewise. A percentage is null where the mean size is within the margin. Agreement between methods doesn't show that they're right.", "quantities": [{"quantity": "Si 2p3/2 binding energy from the clean face's vacuum level, in eV", "methods_and_checks": ["Plane-wave PAW DFT in VASP 6.6.1, as the difference of total energies with and without a core hole, corrected on a surface for the hole's periodic images. Each functional takes the same structure, which r²SCAN+rVV10 in our DFT code relaxed, mostly from a learned potential's proposal. Each element's binding energies are tied to one measured line, so the functionals' agreement on their size shows little, and it's their changes between members that test them. The runs have a frozen core, and on our test molecules r²SCAN's 2p shifts of Al, Si, P and S were on average 6 to 7% larger than all-electron PySCF's, by up to 0.6 eV, and some metals' were off by as large a share or more. A small shift whose initial- and final-state parts nearly cancel can be off by a larger one. A member with unlike atoms of an element gives the sort that its note names. Unless the quantity names an element, that atom can be of another element from one member to the next, as the one that binds comes first. Outside metals each face has its own zero, its vacuum level, so a change of binding energy between faces includes that of their potentials, and spectra wouldn't show it as it stands. Members can differ in their site and coverage, and their own records have the known errors."], "members": [{"member": "SiH4", "note": "2p3/2 of Si in SiH3, bonded to 3 H, and to O of the surface; its sort is unchecked against measurements", "r²SCAN": 107.55, "HSE06": 107.62, "PBEsol": 107.42}, {"member": "SiH(NMe2)3", "note": "2p3/2 of Si in C4H13N2Si, bonded to H and 2 N, and to O of the surface; its sort is unchecked against measurements", "r²SCAN": 106.74, "HSE06": 106.79, "PBEsol": 106.65}], "agreement": {"margin": 0.1, "all methods": {"on_each_member's_sign": {"agree": 2, "disagree": 0}, "on_each_pair's_order": {"agree": 1, "disagree": 0}}, "HSE06 against r²SCAN": {"on_each_member's_sign": {"agree": 2, "disagree": 0}, "on_each_pair's_order": {"agree": 1, "disagree": 0}, "mean_difference": 0.06, "mean_absolute_difference_as_percent_of_the_mean_size": 0.1, "mean_absolute_difference_in_changes_between_members_as_percent_of_their_mean_size": 2.5}, "PBEsol against r²SCAN": {"on_each_member's_sign": {"agree": 2, "disagree": 0}, "on_each_pair's_order": {"agree": 1, "disagree": 0}, "mean_difference": -0.11, "mean_absolute_difference_as_percent_of_the_mean_size": 0.1, "mean_absolute_difference_in_changes_between_members_as_percent_of_their_mean_size": 4.9}}}, {"quantity": "shift of the named atom's line from the free molecule's, in eV", "methods_and_checks": ["Plane-wave PAW DFT in VASP 6.6.1, as the difference of total energies with and without a core hole, corrected on a surface for the hole's periodic images. Each functional takes the same structure, which r²SCAN+rVV10 in our DFT code relaxed, mostly from a learned potential's proposal. Each element's binding energies are tied to one measured line, so the functionals' agreement on their size shows little, and it's their changes between members that test them. The runs have a frozen core, and on our test molecules r²SCAN's 2p shifts of Al, Si, P and S were on average 6 to 7% larger than all-electron PySCF's, by up to 0.6 eV, and some metals' were off by as large a share or more. A small shift whose initial- and final-state parts nearly cancel can be off by a larger one. A member with unlike atoms of an element gives the sort that its note names. Unless the quantity names an element, that atom can be of another element from one member to the next, as the one that binds comes first. Outside metals each face has its own zero, its vacuum level, so a change of binding energy between faces includes that of their potentials, and spectra wouldn't show it as it stands. Members can differ in their site and coverage, and their own records have the known errors."], "members": [{"member": "SiH4", "note": "2p3/2 of Si in SiH3, bonded to 3 H, and to O of the surface; counted from free SiH4's Si bonded to 4 H; its sort is unchecked against measurements", "r²SCAN": 0.45, "HSE06": 0.52, "PBEsol": 0.32}, {"member": "SiH(NMe2)3", "note": "2p3/2 of Si in C4H13N2Si, bonded to H and 2 N, and to O of the surface; counted from free SiH(NMe2)3's Si bonded to H and 3 N; its sort is unchecked against measurements", "r²SCAN": 0.58, "HSE06": 0.58, "PBEsol": 0.56}], "agreement": {"margin": 0.1, "all methods": {"on_each_member's_sign": {"agree": 2, "disagree": 0}, "on_each_pair's_order": {"agree": 0, "disagree": 0, "too_close_to_tell": 1}}, "HSE06 against r²SCAN": {"on_each_member's_sign": {"agree": 2, "disagree": 0}, "on_each_pair's_order": {"agree": 0, "disagree": 0, "too_close_to_tell": 1}, "mean_difference": 0.035, "mean_absolute_difference_as_percent_of_the_mean_size": 6.8, "mean_absolute_difference_in_changes_between_members_as_percent_of_their_mean_size": 53.8}, "PBEsol against r²SCAN": {"on_each_member's_sign": {"agree": 2, "disagree": 0}, "on_each_pair's_order": {"agree": 1, "disagree": 0}, "mean_difference": -0.075, "mean_absolute_difference_as_percent_of_the_mean_size": 14.6, "mean_absolute_difference_in_changes_between_members_as_percent_of_their_mean_size": 84.6}}}, {"quantity": "shift from the substrate's own line, of a surface atom that the species has changed, in eV", "methods_and_checks": ["Plane-wave PAW DFT in VASP 6.6.1, as the difference of total energies with and without a core hole, corrected on a surface for the hole's periodic images. Each functional takes the same structure, which r²SCAN+rVV10 in our DFT code relaxed, mostly from a learned potential's proposal. Each element's binding energies are tied to one measured line, so the functionals' agreement on their size shows little, and it's their changes between members that test them. The runs have a frozen core, and on our test molecules r²SCAN's 2p shifts of Al, Si, P and S were on average 6 to 7% larger than all-electron PySCF's, by up to 0.6 eV, and some metals' were off by as large a share or more. A small shift whose initial- and final-state parts nearly cancel can be off by a larger one. A member with unlike atoms of an element gives the sort that its note names. Unless the quantity names an element, that atom can be of another element from one member to the next, as the one that binds comes first. Outside metals each face has its own zero, its vacuum level, so a change of binding energy between faces includes that of their potentials, and spectra wouldn't show it as it stands. Members can differ in their site and coverage, and their own records have the known errors."], "members": [{"member": "SiH4", "note": "1s of surface O bonded to 2 Hf, and to Si of the species; its sort is unchecked against measurements", "r²SCAN": 1.44, "HSE06": 1.43, "PBEsol": 1.33}, {"member": "SiH(NMe2)3", "note": "4f7/2 of surface Hf bonded to 4 O, and to N of the species; its sort is unchecked against measurements", "r²SCAN": -0.24, "HSE06": -0.22, "PBEsol": -0.21}], "agreement": {"margin": 0.1, "all methods": {"on_each_member's_sign": {"agree": 2, "disagree": 0}, "on_each_pair's_order": {"agree": 1, "disagree": 0}}, "HSE06 against r²SCAN": {"on_each_member's_sign": {"agree": 2, "disagree": 0}, "on_each_pair's_order": {"agree": 1, "disagree": 0}, "mean_difference": 0.005, "mean_absolute_difference_as_percent_of_the_mean_size": 1.8, "mean_absolute_difference_in_changes_between_members_as_percent_of_their_mean_size": 1.8}, "PBEsol against r²SCAN": {"on_each_member's_sign": {"agree": 2, "disagree": 0}, "on_each_pair's_order": {"agree": 1, "disagree": 0}, "mean_difference": -0.04, "mean_absolute_difference_as_percent_of_the_mean_size": 8.3, "mean_absolute_difference_in_changes_between_members_as_percent_of_their_mean_size": 8.3}}}]}